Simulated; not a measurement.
{"title": "The binding of Al–O pairs in Cu", "host": {"structure": "face-centred cubic", "space_group": "Fm-3m (225)", "sites_in_the_supercell": 108, "its_shortest_side_Å": 10.7}, "method": "Plane-wave PAW DFT in VASP 6.6.1, at 0 K and with no zero-point energy, in one periodic supercell of the ideal crystal. The learned potential PET-MAD proposed starts, and r²SCAN relaxed them. PBEsol and RPBE are single points on those structures, scaled to each one's own volume, and might themselves prefer others. All three share r²SCAN's corrections for a denser k-mesh and for elastic images. Relaxations were at a fixed lattice, at 420 eV on a 2×2×2 shifted mesh. The pairs' began shaken, and any symmetry that they nearly ended with was then made exact. The guests' values are from final single points at 500 eV, on a 4×4×4 shifted mesh, with Gaussian smearing of 0.2 eV extrapolated to none. The denser mesh is 6×6×6 shifted, with r²SCAN's density held, so VASP warns of its stress and forces, which aren't used. The potential relaxed 33 placings of the pair, and r²SCAN 4 of those: the nearest few, and the potential's lowest. So a lower form, or a bound one further apart, can have been missed. Sites are compared without the correction for images, with a replaced atom going to the bulk. No run with a guest had spin.", "definitions": "A binding energy is the total energy of the two lone guests' cells, less that of the pair's cell and the perfect one, so it's positive where they attract. It's corrected for each cell's elastic energy with its periodic images, by point dipoles in an anisotropic continuum, from r²SCAN's stresses and stiffness in all three methods. Each guest is on the site that r²SCAN found lowest for it alone, of those listed as tried, and may shift in a pair. Only the lowest place of each sort is given, and another, such as a second kind of void, can lie within 0.03 eV. The host lacks only the atoms that the guests replace. No further vacancy, antisite or third guest takes part, and nothing precipitates, though any of those may lie far lower. Spins are collinear, with no spin–orbit coupling. A relaxation volume is that by which the free crystal would swell, and a moment is that in the atom's own sphere. A guest's neighbours are the host's atoms up to 0.35 Å beyond its nearest. A lone guest's offset of under 0.1 Å from its site may only be left from a shaken start.", "lab_check": "Pairs of a substitutional and an interstitial guest missed our mark against measurements. For O with Ti, V and Ta in Nb, r²SCAN binds too weakly by 0.19, 0.14 and 0.24 eV (27, 25 and 80%), so its mean error is 37% of their mean binding, where the mark was 30%. The signs and the order are right. Those measurements (Lauf and Altstetter, Acta Metall. 27, 1979) rest on a model of trapping in alloys of a few per cent. No other host, and no interstitial but O, was checked.", "known_errors": "The cell's size is probably the largest error. Going from 108 to 256 atoms moved r²SCAN's binding energy of the closest pair by 0.004 eV (2%) for Al–Al in Cu and 0.005 (10%) for Cu–Cu in Al, but by 0.08 (48%) for Ti–O in Al, whose greatest fell by 0.06 (60%). So one of under about 0.1 eV may be the cell's, even where the methods agree. Relaxing at the coarser settings can leave 0.02 eV, which is 20% of a weak binding of 0.1 eV. In five cases, denser meshes moved r²SCAN's by up to 0.024 eV (at most 14% of a case's largest), and the other two methods', with the shared correction, by up to 0.04 (at most 42%). In two, a higher cutoff with harder datasets moved them by up to 0.008 eV (5%). Those tests moved a lone guest's relaxation volume by up to 1.3 Å³ (20%). A harder search with the same potential, from another seed, found no lower pair in 6 of 6 cases. All these tests were in Al or Cu, but for one of the self-consistent mesh in Mo. Halving the smearing moves a binding energy by 0.005 eV on average (5% of a weak one), and by up to 0.025. No second code has repeated these values.", "host's_volume_per_atom_Å³": {"r²SCAN": 11.39, "PBEsol": 11.31, "RPBE": 12.41}, "lone_guests_in_r²SCAN": {"Al": {"site": "in place of Cu", "neighbours_Å": "12 Cu at 2.54", "off_its_site_Å": 0.0, "Bader_charge": 1.76, "relaxation_volume_Å³": 2.5, "principal_elastic_dipoles_eV": [2.5, 2.5, 2.5]}, "O": {"site": "between the sites", "other_sites_tried_eV_above_it": {"off-centre in a vacancy of Cu": 0.25}, "neighbours_Å": "6 Cu at 1.97", "Bader_charge": -1.14, "relaxation_volume_Å³": 11.6, "principal_elastic_dipoles_eV": [11.8, 11.8, 11.8]}}, "pairs": [{"distance_Å": 1.73, "binding_energy_eV": {"r²SCAN": 0.433, "PBEsol": 0.426, "RPBE": 0.58}, "of_which_the_corrections_eV": {"for_images": 0.025, "to_the_densest_mesh": 0.01}, "r²SCAN": {"shared_neighbours": 0, "host's_largest_move_Å": 0.29, "Al": {"neighbours_Å": "3 Cu at 2.38, 6 Cu at 2.60", "off_its_site_Å": 0.3, "Bader_charge": 1.98}, "O": {"neighbours_Å": "3 Cu at 1.88", "Bader_charge": -1.3}}}, {"distance_Å": 1.77, "binding_energy_eV": {"r²SCAN": 0.661, "PBEsol": 0.648, "RPBE": 0.693}, "of_which_the_corrections_eV": {"for_images": 0.008, "to_the_densest_mesh": 0.007}, "r²SCAN": {"shared_neighbours": 0, "host's_largest_move_Å": 0.2, "Al": {"neighbours_Å": "4 Cu at 2.42, 4 Cu at 2.59", "off_its_site_Å": 0.24, "Bader_charge": 1.96}, "O": {"neighbours_Å": "4 Cu at 2.00, 1 Cu at 2.15", "Bader_charge": -1.38}}}, {"distance_Å": 3.24, "binding_energy_eV": {"r²SCAN": -0.067, "PBEsol": -0.054, "RPBE": -0.042}, "of_which_the_corrections_eV": {"for_images": 0.013, "to_the_densest_mesh": -0.006}, "r²SCAN": {"shared_neighbours": 3, "change_in_relaxation_volume_Å³": 0.0, "host's_largest_move_Å": 0.2, "Al": {"neighbours_Å": "3 Cu at 2.50, 6 Cu at 2.56, 3 Cu at 2.60", "off_its_site_Å": 0.09, "Bader_charge": 1.69}, "O": {"neighbours_Å": "3 Cu at 1.95, 3 Cu at 1.99", "Bader_charge": -1.15}}}, {"distance_Å": 4.05, "binding_energy_eV": {"r²SCAN": 0.024, "PBEsol": 0.02, "RPBE": 0.029}, "of_which_the_corrections_eV": {"for_images": 0.009, "to_the_densest_mesh": -0.006}, "r²SCAN": {"shared_neighbours": 1, "host's_largest_move_Å": 0.19, "Al": {"neighbours_Å": "1 Cu at 2.45, 1 Cu at 2.51, 2 Cu at 2.53, 3 Cu at 2.54, 1 Cu at 2.55, 2 Cu at 2.56, 2 Cu at 2.58", "off_its_site_Å": 0.04, "Bader_charge": 1.79}, "O": {"neighbours_Å": "2 Cu at 1.96, 4 Cu at 1.97", "Bader_charge": -1.14}}}], "greatest_binding_energy_of_these_eV": {"r²SCAN": 0.661, "PBEsol": 0.648, "RPBE": 0.693}, "the_methods'_agreement": {"r²SCAN's_lowest_form_within_0.15_Å_of_the_closest": "attracts in r²SCAN, PBEsol and RPBE", "each_method's_lowest_form": "attracts in r²SCAN, PBEsol and RPBE", "methods_that_prefer_another_form_than_r²SCAN's_by_over_0.02_eV": "none"}, "pairing_constant": {"about": "The number of pairs over the product of the lone guests' numbers, all three counted per host atom, in a dilute solution at equilibrium. It's summed over the listed forms that bind, each by its number of orientations, and has no vibrational or magnetic entropy, so it's good only to an order of magnitude at best. It's less sure where a lone guest rattles on its site, as F does in Cu, whose 24 orientations could as well count as one. The guests may not move fast enough to reach it.", "log10_at_100_°C": {"r²SCAN": 9.7, "PBEsol": 9.5, "RPBE": 10.2}, "log10_at_400_°C": {"r²SCAN": 5.7, "PBEsol": 5.6, "RPBE": 6.0}}, "atoms_near_r²SCAN's_lowest_pair_Å": "Al 0.00 0.00 0.00; O 0.00 0.00 1.77; Cu 1.98 0.00 2.07; Cu -1.98 0.00 2.07; Cu 0.00 1.98 2.07; Cu 0.00 -1.98 2.07; Cu 0.00 0.00 3.92; Cu 1.84 0.00 -1.58; Cu -1.84 0.00 -1.58; Cu 0.00 1.84 -1.58; Cu 0.00 -1.84 -1.58; Cu 1.83 1.83 0.21; Cu -1.83 1.83 0.21; Cu 1.83 -1.83 0.21; Cu -1.83 -1.83 0.21; Cu 1.81 1.81 3.83; Cu -1.81 1.81 3.83; Cu 1.81 -1.81 3.83; Cu -1.81 -1.81 3.83; Cu 0.00 0.00 -3.33", "run_times": ["a reference's energy against its size, by r²SCAN in VASP (1 atoms): 138 s on 32 vCPUs (AMD EPYC).", "a reference's energy against its size, by PBEsol in VASP (1 atoms): 50 s on 32 vCPUs (AMD EPYC).", "a reference's energy against its size, by RPBE in VASP (1 atoms): 55 s on 32 vCPUs (AMD EPYC).", "a relaxation by r²SCAN at the quick settings, in VASP, 10 runs (108 to 109 atoms): 539 to 2,044 s each on 32 vCPUs (AMD EPYC, Intel Xeon).", "the strained host, for its stiffness, by r²SCAN in VASP, 6 runs (1 atoms): 391 to 592 s each on 32 vCPUs (AMD EPYC).", "tests of the perfect cell for a distortion and a moment, by r²SCAN in VASP (108 atoms): 4,659 s on 32 vCPUs (AMD EPYC).", "a single point by r²SCAN at the final settings, and on a denser mesh with its density held, in VASP, 8 runs (108 to 109 atoms): 1,331 to 7,650 s each on 32 vCPUs (AMD EPYC).", "a search with the learned potential PET-MAD, 6 runs: 43 to 166 s each on 8 vCPUs (AMD EPYC, Intel Xeon).", "a single point by PBEsol at the final settings, in VASP, 7 runs (108 to 109 atoms): 366 to 1,632 s each on 32 vCPUs (AMD EPYC, Intel Xeon).", "a single point by RPBE at the final settings, in VASP, 7 runs (108 to 109 atoms): 449 to 3,434 s each on 32 vCPUs (AMD EPYC, Intel Xeon)."]}